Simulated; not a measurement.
{"property": "capture of carriers at a defect's level", "host": "α-Al₂O₃", "formula": "Al2O3", "space_group": "R-3c", "defect": "Ge on a site of Al next to an interstitial H", "symbol": "Ge_Al–H_i", "level": "(+2/+1)", "method": "Every value is calculated by DFT, and not measured, in our plane-wave PAW DFT code. Each is under its method's name: the screened hybrid HSE06; DD-r²SCAN, which is r²SCAN with a share of 1/ε∞ = 0.322 of unscreened exact exchange; the middle-range hybrid HISS; or plain r²SCAN, whose gap is too narrow. The cell has 190 sites, on r²SCAN's lattice, with one mean-value k-point and smooth cutoffs centred on 510 eV (HSE06 and HISS) and 540 eV (DD-r²SCAN and r²SCAN). Each charge's start came from a search of many sites, shapes and spins in r²SCAN and HSE06, on an earlier build. HSE06 relaxed those starts. To find two states that a downhill path joins, one charge's structure is then given the other charge and relaxed. Each method relaxed both states at those spins, and followed each along the line through the minima, with closed shells kept unpolarised. Lower electronic states were searched for at both minima's structures, and not at the other points. The points take a looser SCF tolerance than the default, which moved a test's energy by under 0.2 meV. Where the carrier leaves its orbital on the defect, the difference of the two curves is extended as a straight line. Levels have Kumagai and Oba's correction (Phys. Rev. B 89, 195205), and count from that method's own band edges. The ions beyond the cell are added, as a second vibration that a point charge displaces, to the relaxation energies, Huang–Rhys factors, light, barriers and cross-sections. Cross-sections follow Alkauskas, Yan and Van de Walle (Phys. Rev. B 90, 075202), on each method's anharmonic curves. All take HSE06's electron–phonon coupling with the bands within 26 meV of the edge, uncorrected for the cell's charge, and a point charge's Sommerfeld factor at HSE06's harmonic mean mass. That analysis is by our own code. There is no spin–orbit coupling, dispersion term, vibrational entropy or narrowing of the gap by vibrations.", "lab_check": {"result": "This kind missed most of the marks that were set before it was compared with measurements. Only its levels passed. The figures are HSE06's, mostly for Si, Ge and GaN, and no gate oxide or silicon nitride was checked.", "levels": "Passed in HSE06 and DD-r²SCAN, and missed in the other two. 55 of 57 were found, and missed by 0.13 eV on average (10% of the gap), and by up to 0.67. DD-r²SCAN's missed by 0.13, HISS's by 0.18 and r²SCAN's by 0.28. Differences within a host missed by 0.14 eV, which is 90% of their mean size, though those over 0.2 eV had the right sign in 93% of pairs. The only three in oxides (Ga₂O₃ and ZnO) were all about 0.4 eV too shallow (34 to 71% of their depth). HSE06's gaps of GaN and AlN are 8% too narrow, and the other hybrids' 5 to 16% too wide. Oxides' gaps may be further off.", "relaxation_energies": "Missed. 20 were too large by 0.17 eV on average (53% of the measured mean), as an offset and not a factor, and the other hybrids' were larger still. In GaN about 0.07 eV of that comes from how the measured ones are defined. Changes within a host were good to 28%, and those over 0.1 eV had the right sign in 96% of pairs. Ten phonon energies were 37% too low, largely as they leave out the ions beyond the cell.", "light": "Missed. All 16 energies were too low, by 0.45 eV on average (17%; DD-r²SCAN's missed by 12% and HISS's by 11%) and by up to 1.3 in ZnO, though changes over 0.2 eV within a host all had the right sign. Ten widths in GaN were within 11% on average, but their order was unreliable.", "cross_sections": "Missed badly. 30 of 44 got a value. The 16 that release under three times their relaxation energy were off by a median factor of 10, and by up to 10⁵. The other 14 were off by a median factor of about 6,000, and by up to 10¹⁰ or more, nearly all too low, as were all 7 at attractive centres.", "barriers": "Missed. The cross-sections' own had a value for only 11, which missed by 0.02 eV on average, or as much as their size. Of the 16 classical barriers on the curves, 8 were under 0.1 eV, and the rest were 0.12 to 2.3 eV. So a high barrier or a small cross-section here doesn't show that the real capture is slow."}, "known_error": "A random sample, of 69 levels of 25 defects, was repeated in HSE06 in a cell about twice as large, at one k-point. In gaps over 2 eV the levels moved by 0.3% of the gap on average, the relaxation energies by 1.5% of their mean and the barriers by 5% of theirs. In narrower gaps those were 1.3%, 7% and 27%, the last mostly in a few cases. Cross-sections typically moved under twofold, but at worst by over 10⁵ (in Ge). By the later, fuller set of those repeats, about one in nine distances between the minima, and one in seven Huang–Rhys factors, moved by 10% or more. Searching 26 crossings in all coordinates changed their barriers by about 20% of their mean, and lowered 5 by over 0.1 eV. In a small cell, VASP's HSE06 repeated 172 sums of the two relaxation energies to 0.3% of their mean in the wider gaps, and to 0.5% in the narrower. In one more it ended in another electronic state, and was 55% higher. A barrier that rests on an extended curve is rough. Searching 61 defects again, with three times the random moves, found a lower state at 7 of their 183 stable charges (4%).", "definitions": "Q is the mass-weighted distance along the straight line from the higher charge's minimum (x = 0) to the lower's (x = 1). A charge's relaxation energy is its energy at the other's structure above its own minimum. Its phonon energy is from the cell's curvature along Q about that minimum, and its Huang–Rhys factor counts the phonons in its relaxation. A barrier on the curves is the least classical energy at which the two states meet, with the carrier at its band's edge. Tunnelling or a crossing off the line can make a real activation energy far lower, and a repulsive centre's field adds to it. Marcus's is (released − λ)²/4λ, for the mean relaxation energy λ, where the two are within twofold. A capture is inverted if it releases more than the final charge's relaxation energy. Light's energies are vertical ones, between the level and that band's edge. They're given where they lie in the gap and both charges keep the carrier on the defect, and don't show that it glows. A width is at half height, for a Gaussian. It takes one vibration along the line for all those in the cell, and so is narrower than they would give wherever soft and stiff ones both take part. A cross-section is for direct capture by many phonons alone, into one final structure, and is the coefficient over √(3kT/m), with the density-of-states mass. It leaves out capture through excited or hydrogen-like states, other vibrations, Auger capture and light, so a real one can be far larger. The carrier is taken to be in its band, though many oxides trap holes by themselves. A host's atom between the sites, with an empty site beside it, has sometimes just swung aside by about 1 Å, with its bonds whole. A small v is a vacancy.", "notes_with_values_in_HSE06_unless_they_name_another_method": ["Some of these results are doubtful; see the notes after them."], "band_gap_eV": {"HSE06": 8.11, "DD-r²SCAN": 10.15, "HISS": 9.45, "r²SCAN": 7.15}, "level_above_valence_band_eV": {"HSE06": 5.02, "DD-r²SCAN": 6.19, "HISS": 5.8, "r²SCAN": 4.15}, "distance_between_the_minima_u½Å": {"HSE06": 2.32, "DD-r²SCAN": 2.49, "HISS": 2.42, "r²SCAN": 2.35}, "longest_move_of_an_atom_Å": {"HSE06": 0.59, "DD-r²SCAN": 0.57, "HISS": 0.55, "r²SCAN": 0.61}, "part_of_each_relaxation_energy_from_ions_beyond_the_cell_eV": 0.39, "states": [{"charge": 2, "net_spin_μB": 0, "structure_in_HSE06": "One H lies between the sites, with 1 O at 1.00 Å. One Ge lies on a 6-fold site of Al, with 6 O at 1.79 to 2.21 Å. Those two atoms are 2.86 Å apart.", "relaxation_energy_eV": {"HSE06": 2.03, "DD-r²SCAN": 2.22, "HISS": 2.22, "r²SCAN": 1.96}, "phonon_energy_meV": {"HSE06": 61, "DD-r²SCAN": 60, "HISS": 61, "r²SCAN": 60}, "Huang_Rhys_factor": {"HSE06": 30.0, "DD-r²SCAN": 34.0, "HISS": 34.0, "r²SCAN": 30.0}}, {"charge": 1, "net_spin_μB": 1, "structure_in_HSE06": "One H lies between the sites, with 1 O at 0.99 Å. One Ge lies on a 6-fold site of Al, with 5 O at 1.82 to 2.14 Å. Those two atoms are 3.36 Å apart.", "relaxation_energy_eV": {"HSE06": 2.13, "DD-r²SCAN": 2.39, "HISS": 2.38, "r²SCAN": 2.08}, "phonon_energy_meV": {"HSE06": 55, "DD-r²SCAN": 54, "HISS": 55, "r²SCAN": 54}, "Huang_Rhys_factor": {"HSE06": 35.0, "DD-r²SCAN": 41.0, "HISS": 40.0, "r²SCAN": 35.0}}], "electron_capture": {"reaction": "Ge_Al–H_i(+2) + e⁻ → Ge_Al–H_i(+1)", "centre": "attractive", "energy_released_eV": {"HSE06": 3.09, "DD-r²SCAN": 3.96, "HISS": 3.64, "r²SCAN": 3.01}, "barrier_rests_on_an_extended_curve_in": "HSE06, DD-r²SCAN, HISS and r²SCAN", "Marcus's_barrier_eV": {"HSE06": 0.12, "DD-r²SCAN": 0.29, "HISS": 0.2, "r²SCAN": 0.12}, "emitted_light_eV": {"HSE06": 0.96, "DD-r²SCAN": 1.57, "HISS": 1.26, "r²SCAN": 0.93}, "its_width_at_0_K_eV": {"DD-r²SCAN": 0.85, "HISS": 0.87}, "absorbed_light_that_frees_the_carrier_eV": {"HSE06": 5.12, "DD-r²SCAN": 6.18, "HISS": 5.86, "r²SCAN": 4.97}, "direct_multiphonon_cross_section_at_300_K_cm²": {"HSE06": 8.5e-14, "DD-r²SCAN": 2.5e-15, "HISS": 2.4e-14, "r²SCAN": 9e-14}, "its_range_among_the_hybrids_in_decades": 1.5, "in_HSE06": {"coupling_eV_per_u½Å": 0.14, "coupling_taken_at": "Ge_Al–H_i(+1)", "Sommerfeld_factor_at_300_K": 20.0, "coefficient_at_300_K_cm³_per_s": 1.6e-06, "cross_section_cm²": {"150 K": 1.3e-13, "450 K": 8.2e-14}, "its_activation_energy_near_300_K_eV": -0.01}}, "hole_capture": {"reaction": "Ge_Al–H_i(+1) + h⁺ → Ge_Al–H_i(+2)", "centre": "repulsive", "energy_released_eV": {"HSE06": 5.02, "DD-r²SCAN": 6.19, "HISS": 5.8, "r²SCAN": 4.15}, "barrier_on_the_curves_eV": {"DD-r²SCAN": "over 2.5", "HISS": "over 2.5"}, "Marcus's_barrier_eV": {"HSE06": 1.04, "DD-r²SCAN": 1.63, "HISS": 1.33, "r²SCAN": 0.56}, "emitted_light_eV": {"HSE06": 2.99, "DD-r²SCAN": 3.97, "HISS": 3.58, "r²SCAN": 2.18}, "its_width_at_0_K_eV": {"HSE06": 0.75, "DD-r²SCAN": 0.78, "HISS": 0.79, "r²SCAN": 0.72}, "absorbed_light_that_frees_the_carrier_eV": {"HSE06": 7.15, "DD-r²SCAN": 8.58, "HISS": 8.18, "r²SCAN": 6.22}, "direct_multiphonon_cross_section_at_300_K_cm²": {"HSE06": "under 1e-24", "DD-r²SCAN": "under 1e-24", "HISS": "under 1e-24", "r²SCAN": "under 1e-24"}, "in_HSE06": {"coupling_eV_per_u½Å": 0.0001, "coupling_taken_at": "Ge_Al–H_i(+2)", "Sommerfeld_factor_at_300_K": 0.0013}}, "agreement_between_methods": {"the_level_lies": {"in the gap's upper half": "HSE06, DD-r²SCAN, HISS and r²SCAN"}, "the_lower_barrier_on_the_curves_is": {"the electron's": "HSE06, DD-r²SCAN, HISS and r²SCAN"}, "the_electron's_capture_is": {"inverted": "HSE06, DD-r²SCAN, HISS and r²SCAN"}, "the_hole's_capture_is": {"inverted": "HSE06, DD-r²SCAN, HISS and r²SCAN"}, "range_of_λ_among_the_hybrids_as_percent_of_its_mean": 10}, "atoms_in_HSE06": {"orbital_that_takes_the_carrier": "By Löwdin's projections at x = 0.4 and one k-point, which can make like atoms differ, it has 47% on Ge1 (mostly s), 10% on O4 (mostly p), 9% on O5 (mostly p), 7% on O6 (mostly p) and 7% on O7 (mostly p), and 1% on the half of the atoms that is furthest from the defect.", "bonds_and_near_distances_that_change_most_Å_from_+2_to_+1": ["O1–Ge1 2.211 → 2.450", "O6–Ge1 1.911 → 2.135", "O4–Al4 2.120 → 1.927", "O7–Ge1 1.959 → 2.143", "O1–Al1 2.221 → 2.081", "Al5–O5 2.075 → 1.942"], "columns": "atom | place at x = 0, in Å from the defect's middle | move to x = 1, in Å | moments at x = 0 and 1, in μB | Bader charges likewise", "nearest_atoms": ["H1 | -0.85 0.35 1.09 | -0.52 -0.20 0.17 | 0.00 0.01 | 0.62 0.62", "Ge1 | 0.85 -0.35 -1.09 | -0.02 -0.02 -0.13 | 0.00 0.38 | 2.58 1.96", "O1 | -0.83 -0.30 0.34 | -0.08 0.04 0.16 | 0.00 0.04 | -1.51 -1.54", "O2 | 0.01 1.03 2.36 | 0.04 0.06 0.09 | 0.00 0.00 | -1.70 -1.72", "O3 | 2.45 -0.29 -1.90 | 0.05 0.00 -0.03 | 0.00 0.05 | -1.56 -1.57", "O4 | 0.02 -1.79 -1.82 | 0.00 -0.16 -0.12 | 0.00 0.12 | -1.54 -1.59", "O5 | -0.13 0.98 -1.87 | -0.07 0.11 -0.09 | 0.00 0.12 | -1.55 -1.59", "O6 | 1.50 0.84 0.26 | 0.05 0.06 0.08 | 0.00 0.08 | -1.59 -1.64", "O7 | 1.46 -1.61 0.27 | 0.03 -0.08 0.06 | 0.00 0.08 | -1.61 -1.64", "Al1 | 0.90 -0.46 1.72 | -0.06 0.06 -0.10 | 0.00 0.01 | 2.58 2.59", "Al2 | -1.72 1.08 -0.69 | 0.06 -0.01 0.02 | 0.00 0.01 | 2.59 2.59", "O8 | -2.34 -0.50 2.44 | -0.02 0.03 0.04 | 0.00 0.01 | -1.72 -1.70", "O9 | -0.88 2.45 0.25 | 0.01 0.02 0.01 | 0.00 0.00 | -1.72 -1.72", "Al3 | -1.68 -1.83 1.17 | 0.01 -0.05 -0.01 | 0.00 0.00 | 2.59 2.59", "Al4 | 0.79 -3.15 -3.25 | -0.02 -0.01 0.00 | 0.00 0.01 | 2.59 2.59", "Al5 | -1.63 0.99 -3.30 | 0.02 0.02 0.01 | 0.00 0.01 | 2.59 2.59"]}, "curves_in_HSE06": {"columns": "x | Q in u½Å | the cell's energy in eV above its own minimum, of Ge_Al–H_i(+2) | of Ge_Al–H_i(+1). Brackets mark a point that the curve leaves out, as one charge's electrons are changing their state there or before it, and a dash one that wasn't obtained.", "points": ["-0.91 | -2.11 | 2.614 | –", "-0.69 | -1.59 | 1.416 | –", "-0.47 | -1.09 | 0.623 | (3.336)", "-0.26 | -0.60 | 0.176 | (2.628)", "0.00 | 0.00 | 0.000 | 1.733", "0.20 | 0.46 | 0.088 | 1.121", "0.40 | 0.93 | 0.324 | 0.640", "0.60 | 1.39 | 0.670 | 0.291", "0.80 | 1.86 | 1.108 | 0.075", "1.00 | 2.32 | 1.637 | 0.000", "1.27 | 2.96 | 2.527 | 0.153", "1.54 | 3.58 | 3.592 | 0.604", "1.82 | 4.23 | 4.923 | 1.390", "2.13 | 4.95 | 6.621 | 2.592"]}, "host_crystal": {"primitive_cell_Å": ["-4.7596 0.0000 0.0000", "2.3798 -4.1219 0.0000", "-2.3798 1.3740 4.3321"], "supercell_matrix": [[-2, -3, -1], [0, 2, -1], [3, 0, -1]], "nearest_image_Å": 12.7, "means_over_directions_in_r²SCAN": {"optical_permittivity": 3.1, "static_permittivity": 10.1, "mean_longitudinal_optical_phonon_meV": 108}, "masses_of_one_band_and_valley_in_HSE06": {"electron": {"density_of_states": 0.38, "harmonic_mean": 0.38}, "hole": {"density_of_states": 2.1, "harmonic_mean": 0.9}}}, "notes_on_the_results": {"notes_with_values_in_HSE06_unless_they_name_another_method": ["This Ge_Al–H_i(+2) lies 0.14 eV above the lowest that was found at that charge, and so is metastable. The level between the two charges' lowest states is at 5.16 eV from the valence band's edge.", "Ge_Al–H_i(+1) is never the lowest charge (a negative U), by at least 0.58 eV: +2 and 0 are equal at 4.58 eV from the valence band's edge.", "In the search for starts this pair at +2 lay above its separated parts at every Fermi level, so there it isn't bound, and would last only while they can't move.", "In r²SCAN an atom moves by over 0.6 Å, so one straight vibration describes the change only roughly."]}, "run_times": ["HSE06 relaxation and search for lower electronic states in our DFT code, 4 runs (191 atoms): 20 to 40 s each on one H100.", "HSE06 in our DFT code: both charges' relaxations, the points of both curves, and the searches for lower electronic states (191 atoms): 146 s on one H100.", "HSE06 relaxation of the perfect supercell, and band edges in the primitive cell, in our DFT code (190 atoms): 22 s on one H200.", "HSE06 electron–phonon couplings with the band edges in our DFT code (191 atoms): 112 s on one H100.", "DD-r²SCAN in our DFT code: both charges' relaxations, the points of both curves, and the searches for lower electronic states (191 atoms): 181 s on one H100.", "DD-r²SCAN relaxation of the perfect supercell, and band edges in the primitive cell, in our DFT code (190 atoms): 14 s on one H200.", "HISS in our DFT code: both charges' relaxations, the points of both curves, and the searches for lower electronic states (191 atoms): 205 s on one H100.", "HISS relaxation of the perfect supercell, and band edges in the primitive cell, in our DFT code (190 atoms): 28 s on one H200.", "r²SCAN in our DFT code: both charges' relaxations, the points of both curves, and the searches for lower electronic states (191 atoms): 675 s on 32 vCPUs (AMD EPYC 9755).", "r²SCAN relaxation of the perfect supercell, and band edges in the primitive cell, in our DFT code (190 atoms): 12 s on 32 vCPUs (AMD EPYC)."]}